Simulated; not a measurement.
{"formula": "FeCl3", "space_group": "R-3", "property": "surface energy and band edges", "of": {"face": "(1 0 -1 4)", "termination": "Cl, with FeCl2 at 0.96 Å beneath it as cut"}, "method": {"name": "r²SCAN+U+rVV10 (U = 2.5 eV on Fe) on a slab, with HSE06 for the band edges that are marked so", "program": "dft", "known_error": "Magnets with a gap are untested, and on ten faces of other crystals ionisation energies were on average 0.8 eV too low in r²SCAN and 0.4 eV off in HSE06, and up to 1.7 and 1.1 too low. No slab in those tests had a U."}, "notes": ["The slab was started in the crystal's magnetic order, and no other was tried at the face.", "The band edges are the crystal's own, and leave out the face's states in the gap.", "Layers, chains or molecules can stay where the learned potential left them, with forces under the limit, so the outer atoms' moves are unsure.", "The moments are sizes, for each element's outermost atoms, however deep those lie. Each is within a sphere whose radius is about 0.4 of its atom's shortest bond, so a change in that bond at the face changes the value by that alone.", "The cut breaks 3.6 Fe–Cl (2.39 Å) bonds per nm², for the two new faces together.", "With a U, the d or f electrons at a face may have several states, and no other was sought.", "The slab is bare and stoichiometric. A learned potential (PET-OMat) chose its cut and starting positions, from which r²SCAN+U+rVV10 relaxed it, with its middle held. A reconstruction may have been missed.", "The remaining notes are on the crystal's structure and ground state.", "In our tests on five chlorides and bromides, the gap in r²SCAN with a U was up to 1.5 eV too narrow.", "r²SCAN+U+rVV10 can choose the wrong magnetic order, or give one to a crystal that really has none."], "structure": {"cell": {"a": 6.071, "c": 17.353}, "sites": [["Fe", "6c", 0, 0, 0.1665], ["Cl", "18f", 0.0006, 0.3556, 0.4212]], "relaxed_in": "r²SCAN+U+rVV10 (U = 2.5 eV on Fe)", "starting_structure": "a measured one from the Crystallography Open Database", "slab": {"atoms": 96, "thickness_A": 20.1, "surface_cell": {"a": 6.07, "b": 18.18, "gamma": 90.0}}}, "values": {"surface_energy_J_per_m2": 0.24, "ionisation_energy_eV": 8.14, "electron_affinity_eV": 5.98, "ionisation_energy_hse06_eV": 8.72, "electron_affinity_hse06_eV": 5.86, "gap_at_face_eV": 1.98, "filled_surface_states_above_valence_top_eV": 0.19, "tensile_surface_stress_averaged_over_directions_N_per_m": -0.1, "outer_atoms_move_out_from_slab_middle_A": {"Cl": -0.05}, "moment_within_spheres_of_topmost_atoms_μB": {"Fe": 3.9}, "their_moment_within_spheres_in_the_crystal_μB": {"Fe": 4.06}}, "ground_state": {"method": "r²SCAN+U+rVV10", "program": "dft", "energy_above_hull_meV_per_atom": 0, "magnetic_order": "antiferromagnetic"}, "notes_on_the_results": {"notes": ["Another cut of this face gives 0.26 J/m²."]}, "run_times": {"this_property": ["The learned potential PET-OMat, first guess at the structure, which DFT may not use (16 atoms): 11 s on 4 vCPUs (AMD EPYC).", "The learned potential PET-OMat, screening and relaxations of candidate slabs, 4 runs: from 28 s (at most 96 atoms, 1 face) to 7.2 min (at most 96 atoms, 12 faces) on 16 vCPUs (AMD EPYC), summing to 12 min.", "r²SCAN+U+rVV10 relaxation in a fixed cell, 10 runs (spin-polarised, cell with vacuum): from 16 s (16 atoms, 9 k-points, 4 steps) to 2.8 min (128 atoms, 3 k-points, 4 steps) on 16 vCPUs (AMD EPYC), summing to 14 min.", "r²SCAN+U+rVV10 single point, 16 runs (spin-polarised): from 9 s (16 atoms, 44 k-points) to 2.7 min (128 atoms, 4 k-points, cell with vacuum) on 16 vCPUs (AMD EPYC), summing to 16 min.", "r²SCAN+U+rVV10 single point, 2 runs (16 atoms, spin-polarised, cell with vacuum): 16 s (4 k-points) and 29 s (16 k-points) on 4 vCPUs (AMD EPYC).", "r²SCAN+U+rVV10 single point with band energies, 5 runs (spin-polarised, cell with vacuum): from 28 s (32 atoms, 16 k-points, bands at 8 k-points) to 7.4 min (128 atoms, 4 k-points, bands at 11 k-points) on 16 vCPUs (AMD EPYC), summing to 20 min.", "r²SCAN+U+rVV10 single point with band energies (16 atoms, 25 k-points, bands at 1 k-point, spin-polarised): 14 s on 4 vCPUs (AMD EPYC).", "HSE06 single point with band energies (16 atoms, 25 k-points, bands at 3 k-points, spin-polarised): 43 s on 16 vCPUs (AMD EPYC).", "HSE06 single point, 5 runs (spin-polarised, cell with vacuum): from 26 s (16 atoms, 4 k-points) to 6.1 min (80 atoms, 2 k-points) on 16 vCPUs (AMD EPYC), summing to 18 min.", "Together these used 22 vCPU-hours.", "These runs were for 5 cuts of its faces together."]}}